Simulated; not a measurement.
{"subject": "Segregation of Ru to the coincidence interface of Ir(111) with Ti-terminated TiN(111)", "series": ["Guests at the coincidence interface of Ir(111) with Ti-terminated TiN(111), in which the guest changes", "Ru at the interfaces of Ir (fcc), in which the other material or the faces that meet changes"], "method": "Plane-wave PAW r²SCAN, at a cutoff of 570 eV, with no spin–orbit coupling, zero-point energy or entropy. The periodic cell has 187 sites and one guest for every 1.02 nm² of the interface, 10.9 Å from its images. Its size is fixed, and its second interface, whose atoms are held, is 13.4 Å away across the Ir. The learned potential PET-MAD proposed forms at the interface from 27 starts. r²SCAN relaxed 7 of those forms, mostly the likeliest to be lowest. The perfect crystal, in a cell of 108 sites, was searched likewise. The starts had the guest both on sites and in holes, and an atom that it replaces goes to the perfect crystal. A guest beside a vacancy wasn't tried, and a large one may lie lower there. Nor was it tried on the sites of the TiN or inside that, where it may lie lower. Relaxations ran to 0.015 eV/Å, looser than the program's default, on 4 k-points with a Gaussian smearing of 0.25 eV. Each energy is a single point on 25 k-points, at a smearing of 0.15 eV, with a search for lower electronic states, extrapolated to no smearing. In those the program solves a few k-points and interpolates to the rest, which isn't its default, and the search's trials take a coarser mesh. The other cells' meshes are about as dense. The other methods are such single points on r²SCAN's lowest structures, scaled to their own volume of Ir: PBEsol (480 eV, lengths × 0.9959) and RPBE (480 eV, lengths × 1.011). Neighbours are an element's atoms up to 1.25 times as far as its nearest. A segregation energy is a form's energy less that of the guest's lowest form in the perfect crystal, so a negative one means that the interface binds it. Whether the guest would dissolve or precipitate isn't tested.", "known_errors": "In our tests on 6 cases at interfaces, twice the area moved the lowest segregation energy by 0.04 eV on average (8% of the mean size, and at most 0.11 eV), and the change in the work of separation by 0.07 eV on average (8% of the mean size, and at most 0.18 eV). Harder searches on other potentials found a form over 0.05 eV lower, in the bulk or at the interface, in none of 20 random cases, and on the faces in 4 of 20. None of those tests had a compound wire or SiO2. ", "lab_check": "Too few measurements could be compared to pass or fail our segregation energies at interfaces. Against the only one, a loosely measured enthalpy at Al's interface with Al₂O₃, r²SCAN bound the guest too weakly, by 57% of the measured size.", "clean_interface": {"method": "r²SCAN", "surface_cells_of_wire_and_partner": [16, 13], "angle_between_their_shortest_lattice_vectors_deg": 13.9, "wire_strain_percent": 0, "partner_principal_strains_percent": [0.8, 0.8], "wire_thickness_A": 13.4, "partner_thickness_A": 9.4, "wire_atoms_in_a_full_layer": 16, "wire_atoms_added_at_the_interface": 0, "wires_outer_layers": [{"atoms": 16, "spacing_from_the_partners_first_layer_A": 2.2}], "pairs_across_the_interface": {"Ir-N": {"shortest_A": 3.36}, "Ir-Ti": {"shortest_A": 2.41, "within_3.61_A": {"pairs_per_nm2": 46.9, "mean_A": 2.88}}}, "work_of_separation_J_m2": 5.85, "work_of_parting_one_layer_within_the_wire_J_m2": 3.65, "found_by": "learned potentials' searches over translations and the number of the wire's atoms, with the lowest forms relaxed in r²SCAN. The orientation and termination were chosen, and the interface was kept sharp."}, "in_the_perfect_crystal": [{"form": "in place of Ir", "r²SCAN": {"site_without_the_guest": {"neighbours": "12 Ir at a mean 2.72 Å", "Voronoi_volume_A3": 14.2}, "guest_to_neighbours_A": {"Ir": [2.71, 2.71, 2.71, 2.71, 2.71, 2.71, 2.71, 2.71, 2.71, 2.71, 2.71, 2.71]}, "guest_Voronoi_volume_A3": 14.0, "largest_move_of_the_host_A": 0.01, "guest_Bader_charge_e": 0.38, "guest_Hirshfeld_moment_muB": 0.0}, "PBEsol": {"guest_Hirshfeld_moment_muB": 0.0}, "RPBE": {"guest_Hirshfeld_moment_muB": 0.0}}], "at_the_interface": [{"form": "in place of Ir, 3.4 Å from the plane (the tightest site)", "such_places_per_nm2": 0.98, "r²SCAN": {"site_without_the_guest": {"neighbours": "12 Ir at a mean 2.71 Å", "Voronoi_volume_A3": 14.0}, "guest_to_neighbours_A": {"Ir": [2.67, 2.67, 2.67, 2.68, 2.68, 2.68, 2.71, 2.71, 2.71, 2.73, 2.73, 2.73]}, "guest_Voronoi_volume_A3": 13.9, "largest_move_of_the_host_A": 0.02, "guest_Bader_charge_e": 0.37, "guest_Hirshfeld_moment_muB": 0.0, "segregation_energy_eV": 0.04}, "PBEsol": {"guest_Hirshfeld_moment_muB": 0.0}, "RPBE": {"guest_Hirshfeld_moment_muB": 0.0}}, {"form": "in place of Ir, 3.4 Å from the plane", "such_places_per_nm2": 2.93, "r²SCAN": {"site_without_the_guest": {"neighbours": "12 Ir at a mean 2.72 Å", "Voronoi_volume_A3": 14.3}, "guest_to_neighbours_A": {"Ir": [2.67, 2.68, 2.69, 2.7, 2.7, 2.71, 2.71, 2.71, 2.73, 2.74, 2.74, 2.75]}, "guest_Voronoi_volume_A3": 14.1, "largest_move_of_the_host_A": 0.02, "guest_Bader_charge_e": 0.37, "guest_Hirshfeld_moment_muB": 0.0, "segregation_energy_eV": 0.06}}, {"form": "in place of Ir, 3.4 Å from the plane", "such_places_per_nm2": 2.93, "r²SCAN": {"site_without_the_guest": {"neighbours": "12 Ir at a mean 2.72 Å", "Voronoi_volume_A3": 14.3}, "guest_to_neighbours_A": {"Ir": [2.66, 2.67, 2.68, 2.69, 2.7, 2.7, 2.71, 2.73, 2.73, 2.73, 2.77, 2.79]}, "guest_Voronoi_volume_A3": 14.1, "largest_move_of_the_host_A": 0.02, "guest_Bader_charge_e": 0.37, "guest_Hirshfeld_moment_muB": 0.0, "segregation_energy_eV": 0.06}}, {"form": "in place of Ir, 3.4 Å from the plane", "such_places_per_nm2": 2.93, "r²SCAN": {"site_without_the_guest": {"neighbours": "12 Ir at a mean 2.73 Å", "Voronoi_volume_A3": 14.3}, "guest_to_neighbours_A": {"Ir": [2.68, 2.68, 2.69, 2.69, 2.69, 2.69, 2.7, 2.72, 2.73, 2.74, 2.79, 2.79]}, "guest_Voronoi_volume_A3": 14.2, "largest_move_of_the_host_A": 0.02, "guest_Bader_charge_e": 0.37, "guest_Hirshfeld_moment_muB": 0.0, "segregation_energy_eV": 0.06}}, {"form": "in place of Ir, 3.4 Å from the plane", "such_places_per_nm2": 2.93, "r²SCAN": {"site_without_the_guest": {"neighbours": "12 Ir at a mean 2.73 Å", "Voronoi_volume_A3": 14.4}, "guest_to_neighbours_A": {"Ir": [2.68, 2.69, 2.7, 2.7, 2.7, 2.71, 2.71, 2.72, 2.73, 2.75, 2.78, 2.8]}, "guest_Voronoi_volume_A3": 14.3, "largest_move_of_the_host_A": 0.02, "guest_Bader_charge_e": 0.37, "guest_Hirshfeld_moment_muB": 0.0, "segregation_energy_eV": 0.07}}, {"form": "in place of Ir, 3.4 Å from the plane", "such_places_per_nm2": 2.93, "r²SCAN": {"site_without_the_guest": {"neighbours": "12 Ir at a mean 2.74 Å", "Voronoi_volume_A3": 14.5}, "guest_to_neighbours_A": {"Ir": [2.68, 2.69, 2.7, 2.71, 2.71, 2.71, 2.72, 2.74, 2.74, 2.75, 2.77, 2.78]}, "guest_Voronoi_volume_A3": 14.3, "largest_move_of_the_host_A": 0.02, "guest_Bader_charge_e": 0.37, "guest_Hirshfeld_moment_muB": 0.0, "segregation_energy_eV": 0.09}}, {"form": "in place of Ir, 1.1 Å from the plane (the roomiest site)", "such_places_per_nm2": 2.93, "r²SCAN": {"site_without_the_guest": {"neighbours": "2 Ti at a mean 2.67 Å, 9 Ir at a mean 2.74 Å and 3 N at a mean 3.92 Å", "Voronoi_volume_A3": 14.8}, "guest_to_neighbours_A": {"Ti": [2.53, 2.87], "Ir": [2.66, 2.69, 2.69, 2.71, 2.72, 2.74, 2.75, 2.76, 2.77], "N": [3.49, 4.1, 4.26]}, "guest_Voronoi_volume_A3": 14.6, "largest_move_of_the_host_A": 0.04, "guest_Bader_charge_e": -0.13, "guest_Hirshfeld_moment_muB": 0.0, "segregation_energy_eV": 0.43}}], "lowest_form": {"segregation_energy_eV": {"r²SCAN": 0.04, "PBEsol": 0.03, "RPBE": 0.04}, "agreement": "In r²SCAN, PBEsol and RPBE the value is within 0.05 eV of zero."}, "cohesion": {"method": "The cell is parted between its two materials by 13 Å of vacuum, with a dipole correction, and relaxed. The change in the work of separation is the guest's energy on the faces less that in its lowest form at the interface (Rice and Wang's measure), so a positive one strengthens it and a negative one embrittles it. This is ideal brittle parting, with no plasticity, and it matters only as far as the guest gathers there. r²SCAN relaxed 4 of the potential's forms on the faces. The two materials stay joined at the cell's second interface.", "lab_check": "This sort missed its lab check, of the sign of a guest's effect on adhesion. With the guest in the lowest form that counted on either face, r²SCAN (in some cases r²SCAN+rVV10) had the right sign in 12 of 13 cases where it lowers a measured adhesion, and in 6 of 11 where it raises one (3 of 11 before we found values on oxides' faces unsound, and stopped counting them). With the guest kept on the wire's face those were 9 of 13 and 9 of 11. Most of the measurements are loose, and a bare face can be far more reactive than a real one.", "doubts": ["Some of these results are doubtful; see the notes after them."], "with_the_guest_on_the_face_of_the_wire": {"form": "in place of Ir, 2.1 Å beneath the outermost plane of the face of Ir", "r²SCAN": {"site_without_the_guest": {"neighbours": "12 Ir at a mean 2.71 Å", "Voronoi_volume_A3": 14.0}, "guest_to_neighbours_A": {"Ir": [2.66, 2.66, 2.66, 2.71, 2.71, 2.71, 2.71, 2.71, 2.71, 2.71, 2.71, 2.71]}, "guest_Voronoi_volume_A3": 13.8, "largest_move_of_the_host_A": 0.02, "guest_Bader_charge_e": 0.44, "guest_Hirshfeld_moment_muB": 0.0, "change_in_work_function_eV": -0.01, "segregation_energy_eV": -0.09}, "PBEsol": {"guest_Hirshfeld_moment_muB": 0.0}, "RPBE": {"guest_Hirshfeld_moment_muB": 0.0}, "change_in_work_of_separation_eV_per_guest": {"r²SCAN": -0.13, "PBEsol": -0.11, "RPBE": -0.12}}, "with_the_guest_on_the_face_of_the_other_material": {"form": "added, 1.8 Å beyond the outermost plane of the face of TiN", "r²SCAN": {"guest_to_neighbours_A": {"Ti": [2.39, 2.39, 2.39]}, "largest_move_of_the_host_A": 0.11, "guest_Bader_charge_e": -1.21, "guest_Hirshfeld_moment_muB": 0.12, "change_in_work_function_eV": -0.2}, "PBEsol": {"guest_Hirshfeld_moment_muB": 0.06}, "RPBE": {"guest_Hirshfeld_moment_muB": 0.09}}, "notes_on_the_results": {"doubts": ["In r²SCAN, PBEsol and RPBE, on the faces, the cell without the guest is magnetic, and the guest can change its moments.", "The clean Ir parts more easily within itself, so this isn't where the joint would break, and its own atoms may also gain by staying on the other face."]}}, "structure": {"about": "The lowest form at the interface, relaxed in r²SCAN, in Å, from the guest outwards. The interface is normal to z.", "cell": [[10.875, 0.0, 0.0], [-5.437, 9.418, 0.0], [5.437, -3.139, 22.777]], "atoms": "Ru 0.00 0.00 0.00; Ir -1.35 0.79 -2.16; Ir -0.01 -1.57 -2.16; Ir 1.37 0.77 -2.16; Ir 1.30 -0.82 2.19; Ir 0.07 1.54 2.19; Ir -1.37 -0.71 2.20; Ir -1.39 -2.32 0.04; Ir -1.31 2.37 0.04; Ir 2.71 -0.05 0.04; Ir -2.73 0.04 0.03; Ir 1.33 -2.38 0.03; Ir 1.40 2.34 0.03; Ir -2.73 -1.56 -2.16; Ir 0.02 3.14 -2.16; Ir 2.72 -1.59 -2.16; Ir 2.75 1.49 2.32; Ir -0.09 -3.13 2.32; Ir -2.66 1.64 2.32; Ir -1.37 -0.78 -4.36; Ir 0.01 1.57 -4.36; Ir 1.37 -0.80 -4.36; Ir -2.71 3.14 -2.16; Ir -1.36 -3.92 -2.16; Ir 4.08 0.78 -2.16; Ir -4.08 0.79 -2.16; Ir 2.74 3.14 -2.16; Ir 1.36 -3.94 -2.16; Ir -4.06 2.37 0.07; Ir -0.02 -4.71 0.07; Ir 4.09 2.33 0.07; Ir 4.08 -2.38 0.06; Ir 4.03 -0.84 2.33; Ir -2.74 -3.07 2.33; Ir -1.29 3.91 2.33; Ir 2.67 -3.17 2.34; Ir 1.42 3.90 2.33; Ir -4.09 -0.72 2.34; Ti -0.54 1.71 4.52; Ti -1.21 -1.36 4.52; Ti 1.79 -0.41 4.52; Ir -2.71 1.59 -4.38; Ir -0.01 -3.15 -4.38; Ir 2.74 1.55 -4.38; Ir 5.43 -0.01 0.07; Ir 2.74 -4.71 0.07; Ti -3.38 0.90 4.52; Ti 2.49 2.47 4.52; Ti 0.91 -3.40 4.52; N 1.23 1.23 5.64; N -1.68 0.42 5.64; N 0.48 -1.69 5.64; Ir -4.07 -0.79 -4.38; Ir 1.37 3.92 -4.37; Ir 2.72 -3.15 -4.38; Ir -1.35 3.94 -4.37; Ir -2.73 -3.15 -4.37; Ir 4.09 -0.80 -4.37; Ir 5.43 -1.57 -2.15; Ir 4.09 -3.94 -2.15; Ir -5.41 1.59 2.38; Ir -4.10 3.94 2.38; Ti -2.55 3.86 4.51; Ti -2.06 -4.16 4.51; Ti 4.64 0.26 4.51; Ti 3.82 -2.64 4.52; Ir 0.01 -0.01 -6.53; Ir -5.43 3.14 -2.15; N -0.85 3.38 5.69; N -2.50 -2.45 5.69; N 3.38 -0.97 5.70; Ir 5.44 -3.14 2.38; Ti 0.01 -0.01 6.84; Ir -2.72 0.04 -6.57; Ir -1.33 2.39 -6.57; Ir 1.41 2.33 -6.57; Ir -1.40 -2.36 -6.57; Ir 1.33 -2.39 -6.57; Ir 2.75 -0.04 -6.57; Ir -5.42 1.57 -4.38; Ir -4.08 3.93 -4.38; Ir 6.78 -2.34 0.06; Ir 5.46 -4.70 0.06; N -3.77 2.61 5.68; N 4.17 1.94 5.67; N -0.38 -4.59 5.67; N 2.56 -3.88 5.70; Ti 0.83 2.89 6.87; Ti -2.92 -0.75 6.87; Ti -2.10 2.15 6.88; Ti 2.11 -2.18 6.87; Ti 2.94 0.73 6.88; Ti -0.81 -2.92 6.88; Ir 5.44 -3.14 -4.38; Ti -5.43 3.12 4.54; Ir -4.07 2.37 -6.59; Ir 0.03 4.70 -6.60; Ir -4.09 -2.34 -6.60; Ir 4.07 -2.38 -6.60; Ir 6.81 -3.92 -2.15; Ir -6.79 3.89 2.38; N -0.41 1.68 8.10; N -1.24 -1.22 8.10; N 1.68 -0.49 8.10; Ti 6.70 -2.00 4.52; N 6.26 -0.29 5.70; N 5.45 -3.15 5.73; Ir -5.42 0.01 -6.60; Ir -2.73 4.70 -6.60; Ti 5.02 -1.46 6.89; Ti -5.03 1.43 6.90; Ti 3.77 3.63 6.90; Ti 1.28 -5.09 6.90; Ti 5.81 -4.81 4.52; N -3.35 0.94 8.12; N 2.51 2.42 8.11; N 0.86 -3.39 8.11; Ir -1.29 0.82 -8.73; Ir 1.38 0.70 -8.73; Ir -0.06 -1.55 -8.73; Ir -6.80 3.91 -4.38; Ti 4.20 -4.36 6.89; N 4.59 0.23 8.13; N 3.78 -2.67 8.14; Ir 0.10 3.13 -8.86; Ir -2.75 -1.50 -8.86; Ir 2.68 -1.65 -8.86; Ir 8.15 -4.70 0.07; Ti -1.67 0.46 9.35; Ti 1.26 1.20 9.35; Ti 0.44 -1.70 9.35; Ir -6.77 2.34 -6.59; Ir -5.45 4.69 -6.59; Ir -4.02 0.83 -8.87; Ir -2.66 3.17 -8.87; Ti -0.82 3.36 9.37; Ti -2.50 -2.41 9.37; Ti 3.34 -0.98 9.37; N -5.43 3.13 8.12; N 2.94 -5.58 8.13; Ti -3.76 2.63 9.35; Ti 4.18 1.93 9.34; Ti -0.40 -4.59 9.34; Ti 2.52 -3.89 9.36; N 0.01 -0.01 10.51; Ir -1.32 5.47 -8.92; Ti 7.12 -3.62 6.89; Ir -5.46 -1.59 -8.92; N 6.70 -1.94 8.14; N 7.52 -5.29 5.70; Ir -5.43 3.13 -8.91; N -2.07 2.13 10.54; N -0.81 -2.87 10.54; N 2.90 0.72 10.54; N -2.92 -0.71 10.55; N 0.87 2.88 10.55; N 2.08 -2.19 10.55; N 5.87 -4.84 8.14; Ir -6.78 0.71 -8.87; Ti -1.77 0.39 -11.06; Ti 1.24 1.34 -11.06; Ti 0.56 -1.74 -11.06; Ir -4.14 5.50 -8.87; Ti 6.27 -0.24 9.36; Ti 5.45 -3.15 9.41; Ir -8.14 4.69 -6.60; Ti -0.90 3.38 -11.06; Ti -2.47 -2.49 -11.06; Ti 3.39 -0.92 -11.06; N 4.97 -1.47 10.60; N 1.28 -5.10 10.57; Ti -4.62 -0.29 -11.05; Ti -3.81 2.62 -11.05; N 5.83 1.43 10.57; N 4.23 -4.39 10.60; Ir -8.12 3.06 -8.87; Ir -6.85 5.51 -8.87; N 8.80 -4.10 8.13; Ti -2.87 5.54 -11.05; Ti 5.45 -3.15 -11.07; Ti -6.68 1.98 -11.05; Ti 7.55 -5.31 9.36; N 7.13 -3.58 10.60; Ti -5.80 4.79 -11.05; Ir -9.51 5.52 -8.92; Ti -8.79 4.14 -11.05; N 9.22 -5.77 10.57"}, "run_times": ["relaxations with the learned potential PET-MAD, which propose the guest's sites, 3 runs (108 to 187 atoms): 188 to 200 s each on 16 vCPUs (AMD EPYC).", "r²SCAN relaxation, 4 runs (108 to 109 atoms): 135 to 591 s each on 8 vCPUs (AMD EPYC).", "r²SCAN single point, with a search for lower electronic states, in the DFT code (108 atoms): 302 s on 16 vCPUs (AMD EPYC).", "r²SCAN single point, with a search for lower electronic states, in the DFT code, 2 runs (108 to 187 atoms): 52 to 132 s each on one H200.", "PBEsol stresses of the perfect crystal, for its lattice, in the DFT code (1 atoms): 5 s on 16 vCPUs (AMD EPYC).", "PBEsol single point, with a search for lower electronic states, in the DFT code (108 atoms): 148 s on 16 vCPUs (Intel Xeon).", "PBEsol single point, with a search for lower electronic states, in the DFT code, 3 runs (108 to 187 atoms): 21 to 77 s each on one H200.", "RPBE stresses of the perfect crystal, for its lattice, in the DFT code (1 atoms): 5 s on 16 vCPUs (AMD EPYC).", "RPBE single point, with a search for lower electronic states, in the DFT code (108 atoms): 572 s on 16 vCPUs (Intel Xeon).", "RPBE single point, with a search for lower electronic states, in the DFT code, 3 runs (108 to 187 atoms): 22 to 76 s each on one H200.", "r²SCAN relaxation, 2 runs (187 atoms): 16 to 57 s each on one H200.", "r²SCAN relaxation, 8 runs (187 atoms): 254 to 869 s each on 16 vCPUs (AMD EPYC, Intel Xeon).", "r²SCAN single point, with a search for lower electronic states, in the DFT code, 10 runs (187 to 188 atoms): 90 to 178 s each on one H100.", "PBEsol single point, with a search for lower electronic states, in the DFT code, 3 runs (187 to 188 atoms): 59 to 121 s each on one H100.", "RPBE single point, with a search for lower electronic states, in the DFT code, 3 runs (187 to 188 atoms): 61 to 129 s each on one H100.", "r²SCAN relaxation, 5 runs (187 to 188 atoms): 51 to 106 s each on one H100."]}